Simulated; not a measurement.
{"property": "adsorption energy", "adsorbate": "NO", "adsorbate_name": "nitric oxide", "adsorbate_formula": "NO", "surface": "bare α-Al₂O₃(0001)", "series": ["Adsorption of light diatomic gases on bare α-Al₂O₃(0001), changing the molecule", "Adsorption of NO on bare oxides, changing the oxide", "Adsorption of NO on α-Al₂O₃(0001), changing how the surface is ended"], "definition": "The energy of the slab with one adsorbate, less those of the relaxed clean slab and the free adsorbate, so that a negative one means binding. It has no zero-point, thermal or spin–orbit term.", "method": "Plane-wave PAW DFT, with a dipole correction and Gaussian smearing of 0.01 eV, extrapolated to none. r²SCAN+rVV10 relaxed the slabs at a cutoff of 570 eV with the Γ point. rev-vdW-DF2, RPBE-D3, HSE06-D3 and ωB97M-V are self-consistent single points on those structures, at 510 eV (570 for ωB97M-V). D3 is the dftd3 library's, with zero damping for RPBE and Becke–Johnson damping for HSE06. The free adsorbate is in a box, at Γ. The DFT code's cutoffs are the middle of a smooth edge, and its single points have its search for lower electronic states. Its runs with the adsorbate are spin-polarised, with the total moment held.", "slab": "The slab was cut from the bulk crystal, with 4 Al–O₃–Al layers, of which the lowest is held. Its back is bare and relaxed. Its cell has 56 Al and 84 O, and one adsorbate on one side, which is 0.73 per nm².", "search": "The learned potential PET-MAD with D3 proposed poses from 80 starts and 24 further moves. DFT took a few steps in 11 trials, and went on to relax 6. The search was for the whole molecule, and didn't look for its reactions, whose products may lie much lower. Starts were put in contact, so a barrier may lie between the gas and a structure here.", "known_errors": "Against 25 measured energies of small molecules on bare MgO, TiO₂ and ZnO, r²SCAN+rVV10 passed our check. It missed them by 0.12 eV on average (20% of their mean), always binding too strongly, and changes between like cases by 0.08 eV (23%). The other methods' errors in the energies were 9% in rev-vdW-DF2, 17% in RPBE-D3, 24% in HSE06-D3 and 19% in ωB97M-V. None of those adsorbates was a radical or a reactive fragment, so this case counts as unchecked. In 76 adsorptions of molecules on silicon and, less often, its oxide and nitride, mostly weak ones, the mean differences from our values corrected to CCSD(T) were 8% (0.05 eV) for r²SCAN+rVV10, 10% for rev-vdW-DF2, 12% for ωB97M-V, 15% for RPBE-D3 and 17% for HSE06-D3. In 70 random cases, two searches that were at least as thorough as this one differed by over 0.05 eV in five (by up to 1.2 eV, or about 50%), and in a sixth only one of them found a minimum with the molecule whole. So a lower structure is missed in a few per cent or more. In 25 cases, 1.3 to 2 times the area moved the energy by 0.02 eV on average (1%), and 0.19 at most. In 27 cases on nine crystalline faces, a slab half as thick again moved it by 0.01 eV on average (1%) and 0.08 at most, but on rutile TiO₂(110) the thickness moved it by up to 0.3 eV (12%).", "adsorption_energy_eV": {"r²SCAN+rVV10": -0.66, "rev-vdW-DF2": -0.62, "RPBE-D3": -0.55, "HSE06-D3": -0.52, "ωB97M-V": -0.45}, "agreement": "The 5 functionals agree on the sign. They span 0.21 eV, or 32% of r²SCAN+rVV10's value.", "log10_of_the_desorption_rate_per_s": {"about": "Only an estimate, which takes the binding energy for the barrier. Its prefactor of 1e15 per second is assumed, and could be off by two or three powers of ten. Each 0.1 eV of error in the energy is about another, and r²SCAN+rVV10 mostly binds too strongly, so the true rate is probably higher, and may lie outside the range. A reaction may come first.", "150 °C": {"r²SCAN+rVV10": 7, "range_over_the_functionals": [7, 10]}, "300 °C": {"r²SCAN+rVV10": 9, "range_over_the_functionals": [9, 11]}}, "in_r²SCAN+rVV10": {"geometry": {"about": "A bond here is a distance within 0.4 Å of the sum of two covalent radii, or 0.3 Å with H.", "binding": "Its N is bonded to 1 Al of the surface.", "bonds_to_the_surface": {"adsorbate N to surface Al (which had bonds to 3 O)": {"ang": [2.08], "bond_index_ICOBI": [0.38]}}, "height_of_its_lowest_N_over_the_outermost_Al_and_O_ang": 2.25, "its_most_changed_bonds_free_and_adsorbed_ang": {"N–O": [[1.146, 1.145]]}, "largest_move_in_the_slab_but_for_H_ang": {"Al": 0.2}, "shortest_distance_to_its_periodic_images_ang": 11.75}, "parts_of_the_energy_eV": {"straining_the_slab": 0.11, "straining_the_adsorbate": 0.0, "joining_the_two_in_those_shapes": -0.77}, "rVV10's_term_within_the_whole_eV": -0.11, "bader_charges_e": {"net_on_the_adsorbate's_atoms": -0.09, "at_its_closest_bonds_before_and_after": {"adsorbate N": [0.45, 0.27], "surface Al (which had bonds to 3 O)": [2.55, 2.56]}}, "dipole_of_the_free_adsorbate_debye": 0.18, "shift_of_the_vacuum_level_on_adsorption_eV": -0.22, "moments_muB": {"free_adsorbate": 1.0, "clean_slab": 0.0, "slab_with_the_adsorbate": 1.0, "of_which_on_the_adsorbate_by_hirshfeld": 0.93}, "vibrations": {"about": "Harmonic and unscaled. The slab is fixed but for atoms bonded to the adsorbate (unless 6.5 or more times as heavy as their partner), so some modes are partly the slab's. The zero-point change is with all of it fixed. The adsorbed list has only modes with over 12% of their kinetic energy on the adsorbate. Modes against the surface are rough, and those under 100 cm⁻¹ aren't listed.", "free_per_cm": [1957], "adsorbed_per_cm": [1928, 353, 272, 213, 166], "change_of_zero_point_energy_on_adsorption_eV": 0.05}, "other_relaxed_structures": [{"binding": "Its O is bonded to 1 Al of the surface.", "closest_bonds": ["adsorbate O to surface Al (which had bonds to 3 O), 2.13 Å"], "energy_from_the_same_zero_eV": -0.41}], "structure": {"about": "In Å, from the slab's nearest atom, with z along the outward normal.", "cell_ang": [[12.576, 0.0, 0.0], [-6.288, 10.891, 0.0], [0.0, 0.0, 24.0]], "adsorbate": ["N 0.62 -0.40 1.95", "O 0.59 -1.37 2.56"], "nearest_atoms_of_the_slab": ["Al 0.00 0.00 0.00", "O 1.56 -0.59 -0.37", "O -1.28 -1.06 -0.35", "O -0.27 1.64 -0.34", "O 0.63 -3.00 -0.33", "O 2.30 2.03 -0.33", "Al 2.70 0.52 -1.21", "Al 1.80 -2.08 -1.50", "O 3.20 -2.62 -0.34", "Al -0.88 -2.58 -1.21"]}}, "orbital_levels_from_the_vacuum_eV": {"about": "A thin slab's edges differ from a thick crystal's, and may be those of either face. An empty level within 1.2 eV of the vacuum is left out.", "r²SCAN+rVV10": {"clean_slab_over_the_whole_zone": {"highest_filled": -6.63, "lowest_empty": -1.29}, "free_adsorbate": {"highest_filled": -4.91, "lowest_empty": -3.91}, "with_the_adsorbate_on_the_mesh": {"highest_filled": -6.23, "lowest_empty": -4.77, "shares_of_those_on_the_adsorbate": [0.81, 0.91]}}, "HSE06": {"clean_slab_over_the_whole_zone": {"highest_filled": -7.37}, "free_adsorbate": {"highest_filled": -5.95, "lowest_empty": -3.13}, "with_the_adsorbate_on_the_mesh": {"highest_filled": -7.08, "lowest_empty": -4.13, "shares_of_those_on_the_adsorbate": [0.01, 0.92]}}}, "runs_below": "They are those on the slab with its adsorbate, and any that ran out of memory. The references' had like inputs, and are left out with their warnings. The first steps were stopped after six on purpose, which the DFT code can call a failure.", "run_times": ["search for poses with the learned potential PET-MAD-S 1.6.0 and D3 (142 atoms): 1,071 s on 16 vCPUs (AMD EPYC).", "r²SCAN+rVV10 first steps from several poses in the DFT code, 3 runs (142 atoms): 285 to 642 s each on 8 vCPUs (AMD EPYC, Intel Xeon).", "r²SCAN+rVV10 relaxation, 6 runs (142 atoms): 111 to 323 s each on 8 vCPUs (AMD EPYC, Intel Xeon).", "r²SCAN+rVV10 forces at displaced structures, for vibrations, in the DFT code (142 atoms): 1,266 s on 8 vCPUs (AMD EPYC).", "r²SCAN+rVV10 single point, 3 runs (142 atoms): 225 to 451 s each on 8 vCPUs (AMD EPYC).", "rev-vdW-DF2 and RPBE single points (142 atoms): 201 s on 8 vCPUs (AMD EPYC).", "HSE06 single point (142 atoms): 27 s on one H200.", "ωB97M-V single point (142 atoms): 56 s on one H200."]}